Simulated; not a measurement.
{"formula": "Ca2Au15Sb2", "space_group": "R-3m", "property": "Mössbauer parameters", "of": {"nucleus": "121Sb"}, "method": {"name": "r²SCAN", "program": "dft", "known_error": "In our tests its isomer shifts missed 16 measured ones by 0.5 mm/s on average, and its quadrupole couplings missed 83 measured ones of various elements, three of them Sb's, by 10% in the median."}, "notes": ["The parameters are for atoms at rest. Velocities are for the γ ray of 37.13 keV. The coupling is eQVzz, for the ground level's tabulated quadrupole moment Q of −543 mb (Stone, IAEA, INDC(NDS)-0833, 2021).", "The isomer shift is against InSb, from the density at the nucleus by a straight line that is fitted to the measured shifts of 16 sites. In our tests that line put InSb itself at +0.47 mm/s, and not at zero. How well it ranks similar crystals hasn't been tested.", "Spin–orbit coupling is left out, which can move the gradients at and beside Au and Sb. In our tests it moved some heavy elements' by next to nothing, and Bi's in Bi₂Se₃ by over half."], "values": {"sites": {"Sb": {"isomer_shift_mm_per_s": -2.73, "quadrupole_coupling_mm_per_s": 0.8, "Vzz_1e21_V_per_m2": -1.84, "asymmetry": 0, "Vzz_axis": "along c (towards a neighbouring Sb)"}}}, "structure": {"cell": {"a": 9.809, "c": 13.915}, "sites": [["Ca", "6c", 0, 0, 0.3592], ["Au", "9d", 0.5, 0, 0.5], ["Au", "18f", 0.345, 0, 0], ["Au", "18h", 0.1617, 0.8383, 0.5051], ["Sb", "6c", 0, 0, 0.105]], "relaxed_in": "r²SCAN", "starting_structure": "a calculated one from the Alexandria database"}, "ground_state": {"method": "r²SCAN", "program": "dft", "energy_above_hull_meV_per_atom": 40, "magnetic_order": "none"}, "notes_on_the_results": {"notes": ["By Löwdin's projections, Sb's valence shell holds 1.83 s and 3.48 p electrons, of which the p orbital along the axis of Vzz holds 1.08 electrons, and the two across it 1.20 each on average. These counts move charge from anions to cations, so they compare only between sites with like neighbours, and to about 0.03 electron. In our tests an imbalance of under 0.2 electron followed the gradient poorly. In a few test crystals an s electron was worth about −19 mm/s of shift, and a p electron +1."]}, "run_times": {"this_property": ["r²SCAN single point with electric field gradients, 2 runs (19 atoms): 19 s (256 k-points) and 38 s (9×9×9 k-mesh) on 16 vCPUs (Intel Xeon).", "r²SCAN single point (19 atoms, 256 k-points): 37 s on 16 vCPUs (Intel Xeon).", "Together these used 25 vCPU-minutes."]}}